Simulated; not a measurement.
{"formula": "CaSn4Te5", "space_group": "I4/mmm", "property": "Seebeck coefficient against doping and temperature", "of": {"carriers": "holes"}, "method": {"name": "Boltzmann equation at a constant relaxation time, on HSE06's bands with spin–orbit coupling, as our own script fitted them to its levels and r²SCAN's", "program": "The DFT code and BoltzTraP2 26.3.1", "known_error": "In our tests on 16 doped crystals with gaps under 1 eV in r²SCAN, it missed 66 measured coefficients by 20 μV/K in the median, and nine in ten by under 70. Our checks add no k-points between the lines that a note describes, so a value can occasionally be off by several times what they show, above all where many bands cross near an edge, as in a supercell."}, "notes": ["The undoped values hang on the gap, and the coefficient above all on the assumption that electrons and holes have the same relaxation time. At 300 K they hold only for a perfect crystal, since a real one's defects can outnumber so few carriers.", "Each mass is that of one parabolic band with as many holes and the same conductivity or Seebeck coefficient. Those are of the holes alone, and count the undoped crystal's own among them.", "The values without an axis are for grains of all orientations side by side.", "While one sign of carrier conducts, the coefficient depends on how the relaxation time changes with energy, and not on its length. The second set of values has scattering in proportion to the density of states, which in doped crystals missed measurements by more, nearly always falling short, and sometimes had the wrong sign.", "Doping only moves the Fermi level in the static crystal's bands, which is crude at 10²¹ per cm³. Phonon drag and polarons are left out, and whether the crystal can be so doped or so heated isn't calculated.", "The remaining notes are on the crystal's structure and ground state.", "The ground state's two gaps alone don't show whether spin–orbit coupling has inverted the bands.", "With spin–orbit coupling a gap in r²SCAN+rVV10 is usually too narrow, unless the bands are inverted, so it needn't be nearer the real one than the gap without."], "caution": "Some of these results are doubtful; see the notes after them.", "structure": {"cell": {"a": 4.479, "c": 31.822}, "sites": [["Ca", "2a", 0, 0, 0], ["Sn", "4e", 0, 0, 0.2007], ["Sn", "4e", 0, 0, 0.3997], ["Te", "2b", 0, 0, 0.5], ["Te", "4e", 0, 0, 0.1003], ["Te", "4e", 0, 0, 0.3]], "relaxed_in": "r²SCAN+rVV10", "starting_structure": "a calculated one, made by putting other elements into a structure from the Materials Project or the Crystallography Open Database and relaxing it with the learned potential PET-OMat"}, "values": {"net_doping_per_cm3": [1e+18, 1e+19, 1e+20, 1e+21], "seebeck_coefficient_microvolt_per_K": {"300 K": [286, 126, 68, null], "600 K": [295, 239, 132, 45], "900 K": [131, 259, 184, 71]}, "seebeck_coefficient_with_scattering_by_density_of_states_microvolt_per_K": {"300 K": [219, 56, -3, null], "600 K": [249, 131, 16, 1], "900 K": [146, 162, 51, 4]}, "seebeck_coefficient_by_axis_microvolt_per_K": {"a": {"300 K": [287, 127, 69, null], "600 K": [297, 240, 128, 46], "900 K": [137, 258, 179, 72]}, "c": {"300 K": [276, 110, 58, null], "600 K": [267, 229, 180, 42], "900 K": [77, 263, 236, 65]}}, "conductivity_over_relaxation_time_1e18_per_ohm_m_s": {"300 K": [0.42, 3.5, 20, null], "600 K": [0.42, 2.7, 19, 110], "900 K": [1.6, 2.6, 17, 110]}, "conductivity_over_relaxation_time_by_axis_1e18_per_ohm_m_s": {"a": {"300 K": [0.56, 4.8, 28, null], "600 K": [0.58, 3.7, 26, 140], "900 K": [2.1, 3.6, 23, 140]}, "c": {"300 K": [0.12, 0.95, 3.2, null], "600 K": [0.11, 0.67, 4.2, 57], "900 K": [0.45, 0.71, 4.8, 49]}}, "undoped_seebeck_coefficient_microvolt_per_K": {"300 K": 154, "600 K": 120, "900 K": 99}, "undoped_seebeck_coefficient_with_scattering_by_density_of_states_microvolt_per_K": {"300 K": 308, "600 K": 188, "900 K": 135}, "undoped_seebeck_coefficient_by_axis_microvolt_per_K": {"a": {"300 K": 151, "600 K": 124, "900 K": 106}, "c": {"300 K": 192, "600 K": 70, "900 K": 37}}, "undoped_conductivity_over_relaxation_time_1e18_per_ohm_m_s": {"300 K": 0.0047, "600 K": 0.28, "900 K": 1.5}, "undoped_conductivity_over_relaxation_time_by_axis_1e18_per_ohm_m_s": {"a": {"300 K": 0.0063, "600 K": 0.38, "900 K": 2.0}, "c": {"300 K": 0.0013, "600 K": 0.074, "900 K": 0.44}}, "undoped_carriers_of_each_sign_per_cm3": {"300 K": 6800000000000000.0, "600 K": 6.1e+17, "900 K": 4.5e+18}, "fermi_level_below_the_valence_band_top_eV": {"300 K": [-0.02, 0.07, 0.22, null], "600 K": [-0.1, 0.02, 0.19, 0.49], "900 K": [-0.12, -0.05, 0.15, 0.47]}, "conductivity_mass_in_electron_masses": {"300 K": [0.068, 0.081, 0.14, null], "600 K": [0.096, 0.1, 0.15, 0.25], "900 K": [0.13, 0.13, 0.16, 0.27]}, "seebeck_mass_in_electron_masses": {"300 K": [0.2, 0.22, 0.5, null], "600 K": [0.28, 0.31, 0.55, 0.75], "900 K": [0.43, 0.45, 0.6, 0.81]}, "highest_power_factor_over_relaxation_time_1e10_W_per_m_K2_s": {"300 K": 17, "600 K": 44, "900 K": 74}, "doping_at_that_power_factor_per_cm3": {"300 K": 4e+20, "600 K": 3e+20, "900 K": 3e+20}, "seebeck_coefficient_at_that_power_factor_microvolt_per_K": {"300 K": 53, "600 K": 93, "900 K": 124}, "with_a_coefficient_of_at_least_100_microvolt_per_K": {"highest_power_factor_over_relaxation_time_1e10_W_per_m_K2_s": {"300 K": 5.5, "600 K": 44}, "doping_at_that_power_factor_per_cm3": {"300 K": 2e+19, "600 K": 3e+20}, "seebeck_coefficient_at_that_power_factor_microvolt_per_K": {"300 K": 101, "600 K": 100}}, "gap_of_these_bands_eV": 0.32}, "ground_state": {"method": "r²SCAN+rVV10", "program": "dft", "energy_above_hull_meV_per_atom": 10, "magnetic_order": "none"}, "notes_on_the_results": {"notes": ["The bands are r²SCAN's, corrected by a fit to HSE06's own levels at 36 k-points. Near the edges the fit misses a point that is left out of it by about 3 meV, on average.", "The bands have a gap of 0.32 eV, against a gap of 0.19 eV in r²SCAN with spin–orbit coupling.", "The sums count the calculated bands' states within 1.2 eV of the band edges, with BoltzTraP2's limit on the Fermi function's argument (fd._FD_XMAX) set to 60. For the second set, our script finds the mean squared velocity at each energy in bins of 0.005 meV, on up to eight randomly shifted k-meshes.", "BoltzTraP2 interpolated the bands from 946 k-points that symmetry leaves distinct, and misses further points near the edges by about 4 meV. The crystal's lattice planes lie up to 15.9 Å apart, so each k-point near a band edge was put on a line of 16 across the zone, at right angles to those planes. As a check, the sums were repeated with lines of half as many, and with a Fourier series that is smoother from one line to the next, each time with other random shifts. That changes the given tables of Seebeck coefficients and conductivities by 1% or less, with a coefficient's size taken as at least 86 μV/K and at most 500.", "The undoped crystal's own electrons and holes change the coefficient by 10 μV/K or more up to 10¹⁸ per cm³ at 600 K and up to 10¹⁹ at 900 K, and the second set's often at heavier doping and lower temperature too. Those values hang on the gap, and on giving electrons and holes the same relaxation time.", "A null Seebeck coefficient at one doping is where the Fermi level would lie over 0.5 eV beyond the gap, which wasn't calculated.", "The highest power factor is sought among the dopings of 10¹⁷ to 10²¹ per cm³ that give the coefficient the carriers' own sign, and leave the Fermi level within 0.5 eV of the gap. At 300 and 600 K its coefficient is under 100 μV/K in size, so the carriers' own conduction of heat would leave a poor thermoelectric.", "The remaining notes are on the crystal's structure and ground state.", "In r²SCAN+rVV10, a gap as narrow as this crystal's is often half the real one, or less."]}, "run_times": {"this_property": ["r²SCAN single point, 2 runs (10 atoms): 8 s (25 k-points) and 16 s (144 k-points) on 4 vCPUs (AMD EPYC).", "r²SCAN single point with band energies, 6 runs (10 atoms, 81 k-points): from 12 s (bands at 10 k-points) to 23 s (bands at 60 k-points) on 4 vCPUs (AMD EPYC), summing to 1.7 min.", "r²SCAN+SOC single point with band energies, 8 runs (10 atoms, 81 k-points): from 7 s (bands at 6 k-points) to 2.5 min (bands at 90 k-points) on 16 vCPUs, summing to 6.0 min.", "Gaussian-process model of a hybrid's correction to the bands, 3 runs: 2 to 3 s each on 4 vCPUs (AMD EPYC), summing to 7 s.", "HSE06+SOC single point with band energies, 4 runs (10 atoms, 25 k-points, light settings): from 80 s (bands at 9 k-points) to 1.8 min (bands at 6 k-points) on 32 vCPUs (Intel Xeon), summing to 6.2 min.", "r²SCAN+SOC single point with band energies, 6 runs (10 atoms, 81 k-points, bands at 97 k-points): 40 to 82 s each on 16 vCPUs (Intel Xeon), summing to 5.4 min.", "BoltzTraP2, band interpolation and Boltzmann transport, 3 runs (10 atoms, 13 bands): from 27 s (621 irreducible k-points) to 35 s (946 irreducible k-points) on 4 vCPUs (Intel Xeon), summing to 91 s.", "Together these used 6.6 vCPU-hours."]}}